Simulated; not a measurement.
{"formula": "CeAl2", "space_group": "Fd-3m", "property": "relaxed structure and ground state", "method": {"name": "HSEsol", "program": "dft", "in_general": "The crystal is relaxed with density functional theory in a plane-wave PAW code, using HSEsol, a hybrid of PBEsol with a quarter of exact exchange at short range, with spin. DFT starts from a learned potential's guess (PET-MAD or PET-OMat) where that lies near the starting structure, and from the starting structure too where the guess goes far. A few collinear magnetic orders are tried wherever a moment survives, and the relaxation keeps the starting symmetry unless such an order lowers it. All this is at 0 K, for perfectly ordered crystals, without zero-point energy, spin–orbit coupling, a Hubbard U or long-range dispersion forces. Here r²SCAN relaxes each crystal first and searches its magnetic orders. HSEsol then relaxes it again on a coarser k-mesh, and its energy is corrected to the usual mesh by the change that r²SCAN shows between the two. In HSE06, where we tested it, that leaves an error of about 2 meV per atom in an insulator, and up to 20 in a metal. Where both functionals give a crystal no moments and a gap of over 0.15 eV, and r²SCAN shows that the coarser mesh displaces its structure, that is corrected in the same way.", "caveats": ["Elemental Ce has several states of the f electrons in HSEsol, and we haven't checked that the lowest is found. So a formation energy is less sure than usual.", "HSEsol keeps HSE06's screening length, which HSE06's authors chose partly by its agreement with 13 solids' measured band gaps."]}, "notes": ["Ce's 4f electrons are in the valence. Functionals often place such levels poorly, and we haven't tested HSEsol on them.", "HSEsol began from r²SCAN's result, and ran on a coarser k-mesh. Its energy is corrected to the usual mesh by the change that r²SCAN shows between the two, which in a metal leaves it uncertain by 5 to 20 meV per atom.", "Elemental Ce has several states of the f electrons in HSEsol, and we haven't checked that the lowest is found. So a formation energy is less sure than usual."], "values": {"volume_Å3_per_atom": 21.47, "density_g_per_cm3": 5.0, "formation_energy_eV_per_atom": -0.613, "band_gap_eV": 0.0, "magnetic_order": "ferromagnetic", "net_spin_moment_μB_per_formula_unit": 1.3, "largest_atomic_spin_moment_μB": 1.11}, "structure": {"origin_choice": 2, "cell": {"a": 8.017}, "sites": [["Ce", "8a", 0.125, 0.125, 0.125], ["Al", "16d", 0.5, 0.5, 0.5]], "relaxed_in": "HSEsol", "starting_structure": "a measured one from the Crystallography Open Database", "before_relaxation": {"space_group": "Fd-3m", "origin_choice": 2, "cell": {"a": 8.05}, "sites": [["Ce", "8a", 0.125, 0.125, 0.125], ["Al", "16d", 0.5, 0.5, 0.5]]}}, "measured": ["Measured at an unlisted temperature: a = 8.050 Å (Lees and Coles, Journal of Magnetism and Magnetic Materials 116, 386, 1992; COD 1540243). The relaxed volume is 1.2% smaller."], "notes_on_the_results": {"notes": ["Relaxed CeAl₂: space group Fd-3m, 6 atoms in the primitive cell, 21.47 Å³ per atom, 5.00 g/cm³", "Neighbours: Ce has 12 Al at 3.32 Å and 4 Ce at 3.47 Å. Al has 6 Al at 2.83 Å and 6 Ce at 3.32 Å [icosahedron].", "Formation energy: −0.613 eV per atom, from fcc Ce (space group Fm-3m, ferromagnetic in the lowest state that our search found in HSEsol) and fcc Al (space group Fm-3m).", "Magnetism: undecided, since an order that lay near or below parallel spins in rougher runs has no final run on this structure. The results here are for the lowest that has one, which is ferromagnetic, with a net moment of 1.30 μB per formula unit (μ₀M = 0.235 T). That doubt is from r²SCAN's search. The moments within atomic spheres, whose radii are about 0.4 of each atom's shortest bond and so grow with it, are Ce 1.11 μB. r²SCAN searched the magnetic orders from eight collinear starts, and its best with opposed spins was then relaxed in HSEsol too. In HSEsol that lies 3.2 meV per Ce above parallel spins, give or take 60 on these k-meshes, which is too little to rank them.", "The d or f electrons can settle in several states. Started with a U on them, they end 12 meV per atom lower than from the usual start, before HSEsol moves any atom, and that state is given. The U itself isn't in the result. In a metal so small a difference may come from the coarse k-mesh, so the other state may be the lower.", "r²SCAN had relaxed the crystal to 21.26 Å³ per atom.", "Band gap (HSEsol): none, so it is a metal."]}, "run_times": {"this_calculation": ["r²SCAN single point, 9 runs: from 9 s (6 atoms, 7×7×7 k-mesh, light settings) to 25 min (24 atoms, 32 k-points, spin-polarised) on 4 vCPUs, summing to 30 min.", "r²SCAN single point, 11 runs (spin-polarised): from 23 s (12 atoms, 256 k-points, light settings) to 7.2 min (24 atoms, 180 k-points) on 16 vCPUs, summing to 28 min.", "r²SCAN relaxation (6 atoms, 7×7×7 k-mesh, spin-polarised, 5 steps): 76 s on 4 vCPUs (Intel Xeon).", "r²SCAN relaxation, 5 runs (spin-polarised): from 2.6 min (12 atoms, 196 k-points, 5 steps) to 11 min (24 atoms, 80 k-points, 5 steps) on 16 vCPUs, summing to 25 min.", "r²SCAN relaxation, with its SCF unconverged (24 atoms, 80 k-points, spin-polarised): 3.5 min on 16 vCPUs (Intel Xeon).", "HSEsol single point, 4 runs (24 atoms, 32 k-points, spin-polarised): 3.1 to 25 min each on 32 vCPUs (AMD EPYC), summing to 45 min.", "PBEsol+U single point, 3 runs (24 atoms, 8 k-points, spin-polarised): 17 to 36 s each on 4 vCPUs (AMD EPYC), summing to 78 s.", "PBEsol+U single point (24 atoms, 8 k-points, spin-polarised): 4.5 min on 16 vCPUs (AMD EPYC).", "PBEsol+U search for the lowest filling of the orbitals, 2 runs (24 atoms, 8 k-points, spin-polarised, light settings): 2.2 to 3.5 min each on 4 vCPUs (AMD EPYC).", "PBEsol+U single point, with its SCF unconverged, 2 runs (24 atoms, 8 k-points, spin-polarised): 2.3 to 4.2 min each on 4 vCPUs (AMD EPYC).", "HSEsol relaxation, 2 runs (24 atoms, 32 k-points, spin-polarised, 4 steps): 8.6 to 53 min each on 32 vCPUs.", "Together these used 76 vCPU-hours."]}}